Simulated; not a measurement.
{"formula": "Pb3SnTe4", "space_group": "Pm-3m", "property": "infrared spectrum", "method": {"name": "r²SCAN+rVV10, from the harmonic vibrations at Γ and the Born charges, with the response to a field in r²SCAN", "program": "dft", "known_error": "In our tests of r²SCAN on 200 measured infrared and Raman lines of 41 crystals, half of the frequencies were within 1.6% and nine in ten within 7%, soft ones worst, but no intensity was compared with a measurement."}, "notes": ["The lines are at their harmonic, transverse frequencies, and a negative one is imaginary. Stability away from Γ wasn't calculated. Intensities are areas, averaged over directions and for a mole of the formula as it's written. A relative one has the largest as 100, and is null where symmetry forbids the line. Only the main shares of the kinetic energy are given.", "The remaining notes are on the crystal's structure and ground state.", "Without spin–orbit coupling, the gap in r²SCAN+rVV10 of a compound of Pb, Bi or Po can be far wider than the real one, as it is in PbTe and Bi₂Te₃.", "With spin–orbit coupling a gap in r²SCAN+rVV10 is usually too narrow, so it needn't be nearer the real one than the gap without."], "caution": "Some of these results are doubtful; see the notes after them.", "structure": {"cell": {"a": 6.454}, "sites": [["Pb", "3c", 0, 0.5, 0.5], ["Sn", "1a", 0, 0, 0], ["Te", "1b", 0.5, 0.5, 0.5], ["Te", "3d", 0.5, 0, 0]], "relaxed_in": "r²SCAN+rVV10", "starting_structure": "an ordered model of a disordered alloy, made by putting other elements into a structure from the Materials Project or the Crystallography Open Database and relaxing it with the learned potential PET-OMat"}, "values": {"infrared_active_lines": 5, "strongest_line_cm-1": null}, "ground_state": {"method": "r²SCAN+rVV10", "program": "dft", "energy_above_hull_meV_per_atom": 5, "magnetic_order": "none"}, "notes_on_the_results": {"notes": ["In r²SCAN+rVV10 the least direct gap is only 0.20 eV, which is too small for us to rely on the response to a field. So the spectrum's numbers are only as calculated, and the instability is unsure too. None but the number of lines counts as a value.", "By symmetry, the optical modes are 5T1u, seen in infrared spectra alone; and 2T2u, seen in neither.", "The mode at 46i cm⁻¹ would give the strongest line if its frequency were real.", "The Born charges, as means over directions and each element's atoms, are 5.87 for Pb, 7.17 for Sn and −6.20 for Te.", "An imaginary frequency means that in r²SCAN+rVV10 the crystal would distort along that vibration. Moving the atoms along the vibration at 46i cm⁻¹ would lower the space group to P4mm, R3m or Amm2, or further, depending on how its components are combined.", "The highest longitudinal wave lies at 117 cm⁻¹.", "Spin–orbit coupling closes the gap in r²SCAN+rVV10, so these values, which leave it out, may be far off."]}, "run_times": {"this_property": ["r²SCAN+rVV10 finite-difference Γ-point phonons with their ground state (8 atoms, 128 k-points): 21 s on 16 vCPUs (AMD EPYC).", "r²SCAN DFPT permittivity and Born charges with their ground state (8 atoms, 128 k-points, 686-point k-mesh for the density and further k-points of its own for the field's response): 32 s on 16 vCPUs (AMD EPYC).", "Together these used 14 vCPU-minutes."]}}